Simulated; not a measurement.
{"formula": "ScSe2", "space_group": "C2/m", "property": "point defect", "of": {"defect": "P on Se's site", "site": ["Se", "4i", 0.459, 0, 0.7884]}, "method": {"name": "r²SCAN supercell at one k-point, searched from several starting structures in PBEsol, corrected for its size, and set against HSE06's band edges", "program": "VASP 6.6.1, with our DFT code for the band edges and the permittivity, and pydefect 0.10.1 for the correction", "known_error": "Twenty-four acceptors' levels were 0.26 eV from measured ones on average, and mostly too deep; formation energies were 0.5 eV off for Schottky and Frenkel pairs, nearly all in halides, and a like calculation of neutral oxygen vacancies was 0.8 eV off."}, "notes": ["Only the nearest neighbours are listed, so longer bonds may be left out."], "caution": "Some of these results are doubtful; see the notes after them.", "structure": {"cell": {"a": 14.258, "b": 3.891, "c": 5.368, "beta": 99.61}, "sites": [["Sc", "4i", 0.1761, 0, 0.2168], ["Se", "4i", 0.1872, 0, 0.7228], ["Se", "4i", 0.459, 0, 0.7884]], "relaxed_in": "r²SCAN", "starting_structure": "a calculated one from the Alexandria database"}, "values": {"host_band_gap_eV": 0.9, "stable_charges": null, "transition_levels": [{"charges": "0/-1", "above_valence_band_eV": null, "below_conduction_band_eV": null}], "formation_energy_with_fermi_level_at_valence_band_top_eV": {"0": null, "-1": 2.4}, "formation_energy_with_fermi_level_in_mid_gap_eV": 1.95, "growth_for_these_energies": {"favours_the_defect": "most", "chemical_potentials_from_elements_at_0_K_eV": {"P": -0.28, "Se": 0.0}, "in_equilibrium_with": ["the phases into which the crystal would decompose, in its place", "elemental Se", "solid Sc₂Se₃ from the Materials Project", "solid ScPSe₄ (structure by analogy)"]}}, "ground_state": {"method": "r²SCAN", "program": "our DFT code", "energy_above_hull_meV_per_atom": 58, "magnetic_order": "none"}, "notes_on_the_results": {"notes": ["Charges from +1 to −1 were calculated, in a supercell of 48 atoms whose images lie 9.5 Å apart. There, at one mean-value k-point, away from Γ, VASP relaxed ten defect structures with PBEsol, and then, with r²SCAN, the best at each charge that the defect held. A relaxation stops, often at its first step in the second functional, once it is predicted to gain under 4 meV more in the first or 8 meV in the second, and that gain is counted. One that runs out of steps may have up to 50 meV left. The size correction (after Kumagai and Oba) uses a static permittivity of 12 to 24 by axis. Of two sites it is on the one that is lowest at a charge of −1, by 0.40 eV in PBEsol. Its other charges were started only there, and on another site its levels may differ.", "Aligned by the mean electrostatic potential, HSE06's valence-band top lies 0.21 eV below r²SCAN's, and its conduction-band bottom 0.27 eV above r²SCAN's, whose gap is 0.41 eV with the supercell's settings. Unless it is said below, a deep level stays put while those edges move, so its depth changes by that edge's shift.", "The level (0/−1) isn't settled: at a charge of 0, not every starting structure settled in the search for a distortion that traps its hole. Whatever that state's energy, the charges +1 and −1 cross 0.31 eV above the valence-band top and 0.59 eV below the conduction-band bottom, so the acceptor level is at least that deep.", "At a charge of −1, it has 1 Se at 2.27 Å and 2 Sc at 2.54 Å, where Se had 1 Se at 2.38 Å and 2 Sc at 2.73 Å, and lies 0.3 Å off the site. At a charge of +1, it has 2 Se at 2.23 to 2.64 Å and 2 Sc at 2.70 Å, where Se had 1 Se at 2.38 Å and 2 Sc at 2.73 Å, and lies 0.4 Å off the site.", "These energies put the crystal 58 meV per atom above its competing phases of other formulas, so it is taken as level with them, which narrows the chemical potentials' range or fixes them.", "Not every starting structure settled in the search for a distortion that traps a hole at a charge of −1, so a lower state at a charge of 0 may have been missed.", "These further numbers aren't settled. A state at a charge of 0 isn't counted, since a carrier might trap itself more deeply. If it is counted, then by r²SCAN's own states, at +1, 0 and −1, (0/−1) lies 0.21 eV below the conduction-band bottom. The formation energy in mid-gap is then 1.71 eV, under the conditions of growth that favour the defect most.", "Whether a charge more positive than 0 is stable isn't known, since that turns on an energy that this method can't give.", "These numbers aren't settled, and are only for information. The charges that came out stable are +1 and −1. With the Fermi level at the valence-band top, the formation energy came out at 1.78 eV at a charge of +1 and 2.38 eV or less at 0. A bound isn't a run's energy, but that of the next charge with a weakly bound carrier added. Counted from the valence-band top, the runs put the level (+1/−1) at 0.31 eV.", "No growth is in equilibrium with so unstable a crystal. Its own atoms' chemical potentials are on average 0.06 eV higher than those that are used, and one element's may be many times that, which would shift the formation energies, but not the levels.", "The remaining notes are on the crystal's structure and ground state.", "In r²SCAN, a gap as narrow as this crystal's is often half the real one, or less."]}, "run_times": {"this_property": ["Our DFT code, r²SCAN single point (6 atoms, 72 k-points): 6 s on 4 vCPUs (AMD EPYC).", "Our DFT code, HSE06 single point with band energies (6 atoms, 135 k-points, bands at 6 k-points): 2.0 min on 16 vCPUs (AMD EPYC).", "Our DFT code, r²SCAN single point with band energies (6 atoms, 144 k-points, bands at 4 k-points): 7 s on 4 vCPUs (AMD EPYC).", "Our DFT code, r²SCAN DFPT Γ-point phonons, permittivity and Born charges with their ground state (6 atoms, 162 k-points, further k-points of its own for the field's response): 33 s on 16 vCPUs (AMD EPYC).", "pydefect, finite-size charge corrections, 9 runs: 2 s each on 4 vCPUs (AMD EPYC), summing to 18 s.", "Its runs, timed or not, include those on the perfect crystal, and any on an element, but not those behind its hull of competing phases."]}}